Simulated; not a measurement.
{"material": "amorphous SiO₂/largely crystalline HfO₂ with an oxide layer of 50% Ga and 50% Zr", "family": "dipole layers between amorphous silica and largely crystalline hafnia", "design": {"dopant": "Zr", "codopant": "Ga", "share": 50}, "added_cations_1e14_per_cm2": {"Ga": 3.63, "Zr": 3.63}, "method": "Learned potentials made this structure. NEP89 quenched the two films, and PET-MAD relaxed them, and then, with every mass set to 25 u, melted the middle of the stack at 5000 K, held it at 3200 K for 4.5 ps, cooled it to 1400 K in 9 ps and then to 100 K, and relaxed it. r²SCAN at 500 eV (PAW, Γ point, dipole correction) then relaxed it for up to 12 steps, towards 0.12 eV/Å. Atoms tagged 0 stayed where the potentials put them, and those tagged 2 moved as one body. The undoped stacks' and crystalline oxides' values were calculated beforehand in the DFT code, with the same PAW files. A threshold shift is the vacuum step of a blank, which is the same stack with a layer of HfO₂, less this stack's.", "check_against_measurements": "This method missed its check: for six elements, differences between mean shifts were 0.32 V off, where 0.25 was allowed and predicting no change gives 0.44. That supports a large change's direction, and not its size. The other quantities are unchecked. No measured shift was compared for Ga. No measured shift was compared for Zr.", "limits": "There is no silicon channel, gate metal or fixed charge, and the layer was put at the interface by hand. The potentials have no explicit long-range electrostatics. PET-MAD's energies favour large dipoles more than r²SCAN's do, so it probably exaggerates differences between layers. The slab's free faces can set its gap. The melt's height is fixed by an assumed volume for each oxide, which the added thickness mostly repeats.", "note": "This is one small glass. Its step scatters from glass to glass by 0.6 to 1.2 V, depending on the layer, so only the mean of many is a prediction. A state's shares are as the DFT code divides it among the atoms, and another division would give other shares.", "zero_of_the_shifts": "The blank only adds HfO₂ to HfO₂, which should shift nothing, yet its vacuum step lies 0.26 ± 0.05 V from that of the stack with no layer, for an unknown cause. So the zero of these shifts is unsure by about that much, and those from the blank were mostly more negative than the measured ones.", "threshold_shift_of_all_cells_V": {"mean": 0.006, "standard_error": 0.062, "cells": 125, "mean_from_the_stack_with_no_layer": 0.278}, "r2SCAN": {"vacuum_step_hafnia_less_silica_eV": -2.293, "slab_gap_eV": 3.98, "highest_filled_state_shares": {"Si": 0.0, "O": 0.95, "Hf": 0.03, "Zr": 0.0, "Ga": 0.01}, "lowest_empty_state_shares": {"Si": 0.0, "O": 0.4, "Hf": 0.6, "Zr": 0.0, "Ga": 0.0}, "threshold_shift_V": 0.271, "largest_force_left_eV_per_angstrom": 0.083, "dopants": {"Ga": {"effective_coordination_number": 4.07, "oxygen_bond_angstrom": 1.859, "share_of_its_oxygens_on_Si": 0.24, "share_of_its_oxygens_on_Hf": 0.65}, "Zr": {"effective_coordination_number": 4.74, "oxygen_bond_angstrom": 2.06, "share_of_its_oxygens_on_Si": 0.24, "share_of_its_oxygens_on_Hf": 0.65}}, "Si_O_Si_bridges": 43, "oxygens_on_one_Si": 10, "O_O_bonds": 0}, "structure_from_the_learned_potentials": {"cell_angstrom": [10.5, 10.5, 29.0], "elements": "Si O Si O Si O Si Si O O O Si O Si O O O Si O O O O Si O Si O O O O Si O O O O O O Si Si Si Si Si O O O O O Si O O O O O O O O O Si O O O Si Si O O O Si O Si O O Si Si O O Hf Hf O O Hf O Hf O O O O Hf Hf O Hf O Hf O O Hf O O O O O Hf O Hf O O O O Hf O O O O Hf O O Hf O O Hf Hf O O Hf O Hf Hf O Hf O O O Hf O O O Hf O O O O O O Hf Hf O O O Zr O Ga O O Ga O O O O O O Zr O Ga Zr O Ga O Zr", "tags": "0101000011111101111111011001100100101110100001111000001000010100110100101212211221211221122211122111212111112212111122111222121212212212221212221111111111111111111111", "positions_angstrom": [[3.743, 9.258, 7.333], [4.926, 4.279, 10.735], [0.996, 9.025, 6.491], [4.055, 1.835, 11.116], [5.669, 6.847, 7.499], [3.729, 0.395, 7.546], [1.188, 6.043, 6.172], [9.689, 3.949, 5.94], [1.744, 0.904, 16.619], [1.96, 8.176, 12.478], [6.937, 2.915, 11.622], [8.698, 1.086, 9.387], [1.255, 7.423, 10.074], [1.51, 4.219, 10.894], [6.398, 7.084, 8.924], [6.331, 9.114, 12.023], [0.681, 0.007, 13.007], [6.277, 4.399, 11.601], [0.234, 4.61, 9.986], [8.401, 10.322, 10.369], [0.24, 5.262, 14.296], [3.331, 10.325, 12.589], [3.985, 4.706, 6.293], [1.21, 3.23, 12.106], [3.981, 1.398, 12.668], [5.349, 4.508, 5.367], [6.988, 3.467, 7.201], [9.116, 2.294, 10.356], [1.56, 9.667, 18.878], [10.188, 5.199, 8.606], [9.614, 4.097, 7.568], [8.812, 9.401, 12.769], [8.946, 6.193, 8.89], [3.477, 3.138, 6.532], [2.016, 5.582, 11.693], [4.702, 2.614, 8.613], [6.865, 4.748, 14.519], [7.852, 9.214, 11.452], [4.102, 3.066, 10.057], [4.295, 1.884, 7.229], [8.541, 2.702, 11.807], [2.595, 9.152, 6.183], [4.532, 5.652, 7.543], [8.241, 4.316, 5.235], [0.747, 9.041, 8.102], [2.603, 3.635, 9.848], [1.207, 6.985, 11.633], [8.156, 7.844, 10.695], [10.19, 6.92, 12.106], [8.18, 1.117, 6.197], [0.695, 7.567, 5.824], [9.844, 1.242, 8.206], [0.072, 10.287, 6.003], [0.232, 5.026, 5.354], [1.647, 9.931, 10.53], [2.716, 5.594, 5.768], [6.854, 4.629, 6.05], [5.634, 1.477, 6.416], [7.288, 1.22, 8.608], [6.006, 4.911, 13.13], [9.772, 1.103, 6.555], [9.597, 0.165, 13.389], [5.046, 8.304, 6.996], [3.22, 8.6, 8.726], [7.227, 5.45, 10.822], [7.679, 6.618, 9.804], [6.85, 6.189, 6.559], [1.722, 8.775, 9.359], [0.929, 5.877, 7.783], [10.278, 2.436, 5.756], [1.839, 9.765, 12.144], [7.044, 1.832, 7.111], [2.856, 4.861, 14.978], [3.346, 2.994, 21.752], [5.959, 1.115, 18.303], [2.097, 6.486, 23.339], [6.2, 4.741, 23.762], [7.389, 1.379, 19.675], [3.294, 10.132, 19.651], [0.95, 4.737, 23.765], [2.098, 2.989, 23.339], [4.685, 1.21, 20.122], [8.595, 2.988, 21.753], [2.272, 1.562, 19.384], [9.322, 7.955, 16.205], [10.009, 8.237, 22.234], [7.347, 2.989, 23.339], [6.773, 1.424, 16.423], [3.594, 3.044, 19.63], [0.953, 8.237, 23.759], [4.76, 8.241, 22.234], [5.874, 9.99, 21.949], [2.347, 4.584, 19.338], [5.908, 5.019, 17.914], [4.311, 10.422, 17.914], [0.952, 1.239, 23.762], [8.594, 6.492, 21.752], [9.939, 1.108, 20.087], [9.823, 6.268, 18.138], [8.897, 2.478, 15.732], [3.393, 4.742, 23.711], [8.409, 6.338, 19.597], [0.623, 6.485, 21.949], [9.065, 1.684, 17.62], [4.736, 4.859, 20.062], [1.553, 6.969, 19.184], [8.61, 10.105, 19.555], [9.253, 8.208, 20.016], [0.625, 2.989, 21.948], [3.344, 9.988, 21.751], [1.17, 6.379, 16.537], [10.01, 4.737, 22.236], [0.212, 2.648, 15.034], [7.494, 4.31, 19.049], [0.644, 1.138, 18.175], [5.491, 1.026, 13.204], [8.644, 1.242, 23.71], [2.096, 9.987, 23.336], [0.683, 8.109, 17.75], [5.028, 3.001, 18.143], [4.206, 8.293, 20.049], [10.01, 1.24, 22.235], [6.202, 1.239, 23.764], [7.346, 6.49, 23.338], [8.877, 2.91, 19.423], [3.394, 8.239, 23.709], [3.429, 6.457, 19.585], [3.394, 1.241, 23.704], [6.684, 9.582, 14.935], [8.641, 4.74, 23.707], [4.76, 4.74, 22.235], [9.785, 4.773, 20.186], [8.645, 8.24, 23.711], [8.594, 9.991, 21.753], [1.608, 3.581, 14.039], [5.873, 2.99, 21.95], [3.344, 6.49, 21.752], [6.202, 8.242, 23.762], [9.278, 0.284, 15.013], [0.621, 9.988, 21.949], [6.794, 6.696, 18.569], [4.762, 1.239, 22.233], [7.348, 9.989, 23.34], [5.873, 6.491, 21.948], [8.89, 4.273, 16.56], [4.259, 10.443, 15.13], [9.728, 5.91, 15.93], [4.27, 7.594, 14.474], [5.839, 0.946, 14.986], [8.93, 1.527, 12.856], [3.19, 2.32, 13.682], [3.073, 10.208, 16.459], [2.338, 8.516, 16.558], [4.121, 6.146, 17.659], [7.412, 3.222, 14.554], [9.842, 9.818, 17.887], [0.224, 3.213, 18.469], [6.094, 5.081, 15.923], [8.218, 9.583, 16.316], [9.125, 4.076, 12.27], [9.423, 5.619, 13.025], [3.158, 6.548, 15.834], [8.107, 5.872, 14.367], [0.644, 5.02, 18.845], [7.181, 9.809, 18.116], [5.111, 9.134, 13.646]]}, "structure_after_r2SCAN": {"cell_angstrom": [10.5, 10.5, 29.0], "elements": "Si O Si O Si O Si Si O O O Si O Si O O O Si O O O O Si O Si O O O O Si O O O O O O Si Si Si Si Si O O O O O Si O O O O O O O O O Si O O O Si Si O O O Si O Si O O Si Si O O Hf Hf O O Hf O Hf O O O O Hf Hf O Hf O Hf O O Hf O O O O O Hf O Hf O O O O Hf O O O O Hf O O Hf O O Hf Hf O O Hf O Hf Hf O Hf O O O Hf O O O Hf O O O O O O Hf Hf O O O Zr O Ga O O Ga O O O O O O Zr O Ga Zr O Ga O Zr", "tags": "0101000011111101111111011001100100101110100001111000001000010100110100101212211221211221122211122111212111112212111122111222121212212212221212221111111111111111111111", "positions_angstrom": [[3.743, 9.258, 7.333], [4.992, 4.26, 10.789], [0.996, 9.025, 6.491], [4.167, 1.805, 11.096], [5.669, 6.847, 7.499], [3.729, 0.395, 7.546], [1.188, 6.043, 6.172], [9.689, 3.949, 5.94], [2.098, 0.864, 16.523], [2.08, 8.182, 12.458], [7.034, 2.951, 11.67], [8.708, 1.126, 9.376], [1.256, 7.451, 10.075], [1.567, 4.236, 10.874], [6.398, 7.084, 8.924], [6.488, 9.102, 12.007], [0.861, 0.046, 12.983], [6.356, 4.424, 11.632], [0.279, 4.612, 9.976], [8.481, 10.365, 10.362], [0.485, 5.276, 14.273], [3.503, 10.285, 12.569], [3.985, 4.706, 6.293], [1.316, 3.247, 12.103], [4.164, 1.351, 12.642], [5.349, 4.508, 5.367], [6.988, 3.467, 7.201], [9.136, 2.348, 10.322], [1.918, 9.65, 18.791], [10.188, 5.199, 8.606], [9.614, 4.097, 7.568], [8.993, 9.428, 12.712], [8.946, 6.193, 8.89], [3.477, 3.138, 6.532], [2.08, 5.604, 11.657], [4.702, 2.614, 8.613], [7.051, 4.752, 14.527], [7.997, 9.229, 11.424], [4.165, 3.066, 10.072], [4.295, 1.884, 7.229], [8.64, 2.737, 11.802], [2.595, 9.152, 6.183], [4.532, 5.652, 7.543], [8.241, 4.316, 5.235], [0.747, 9.041, 8.102], [2.673, 3.642, 9.858], [1.279, 7.013, 11.627], [8.26, 7.874, 10.634], [10.281, 6.962, 12.155], [8.18, 1.117, 6.197], [0.695, 7.567, 5.824], [9.844, 1.242, 8.206], [0.072, 10.287, 6.003], [0.232, 5.026, 5.354], [1.74, 9.95, 10.521], [2.716, 5.594, 5.768], [6.854, 4.629, 6.05], [5.634, 1.477, 6.416], [7.288, 1.22, 8.608], [6.15, 4.94, 13.17], [9.772, 1.103, 6.555], [9.775, 0.192, 13.333], [5.046, 8.304, 6.996], [3.22, 8.6, 8.726], [7.265, 5.498, 10.846], [7.696, 6.644, 9.798], [6.85, 6.189, 6.559], [1.733, 8.79, 9.353], [0.929, 5.877, 7.783], [10.278, 2.436, 5.756], [1.996, 9.769, 12.121], [7.044, 1.832, 7.111], [3.129, 4.799, 14.925], [3.761, 3.005, 21.673], [6.314, 1.081, 18.257], [2.513, 6.497, 23.26], [6.616, 4.751, 23.683], [7.766, 1.397, 19.597], [3.643, 10.126, 19.58], [1.366, 4.748, 23.686], [2.513, 2.999, 23.259], [5.06, 1.191, 20.048], [9.011, 2.998, 21.674], [2.648, 1.562, 19.274], [9.686, 7.936, 16.101], [10.424, 8.247, 22.155], [7.763, 2.999, 23.26], [7.091, 1.356, 16.358], [3.956, 3.042, 19.555], [1.368, 8.248, 23.68], [5.175, 8.251, 22.155], [6.29, 10.001, 21.87], [2.707, 4.579, 19.326], [6.258, 5.026, 17.924], [4.655, 10.366, 17.845], [1.368, 1.249, 23.682], [9.01, 6.502, 21.673], [10.336, 1.136, 19.999], [10.103, 6.314, 18.084], [9.107, 2.484, 15.712], [3.809, 4.752, 23.632], [8.76, 6.335, 19.555], [1.039, 6.496, 21.87], [9.4, 1.706, 17.574], [5.121, 4.872, 19.983], [1.887, 6.966, 19.151], [9.004, 10.13, 19.459], [9.657, 8.231, 19.932], [1.041, 2.999, 21.869], [3.759, 9.998, 21.672], [1.495, 6.174, 16.653], [10.426, 4.747, 22.156], [0.43, 2.666, 15.044], [7.855, 4.346, 19.083], [1.005, 1.175, 18.06], [5.685, 1.003, 13.157], [9.06, 1.253, 23.631], [2.512, 9.998, 23.257], [0.987, 8.098, 17.724], [5.411, 2.982, 18.1], [4.572, 8.297, 19.979], [10.426, 1.25, 22.156], [6.617, 1.249, 23.685], [7.761, 6.5, 23.258], [9.268, 2.947, 19.343], [3.81, 8.249, 23.63], [3.766, 6.466, 19.537], [3.809, 1.251, 23.625], [6.957, 9.537, 14.882], [9.057, 4.75, 23.628], [5.175, 4.75, 22.156], [10.213, 4.788, 20.094], [9.06, 8.25, 23.632], [9.009, 10.001, 21.674], [1.826, 3.555, 14.007], [6.289, 3.0, 21.871], [3.76, 6.5, 21.673], [6.618, 8.252, 23.682], [9.501, 0.293, 14.964], [1.037, 9.998, 21.87], [7.157, 6.714, 18.512], [5.177, 1.249, 22.154], [7.763, 10.0, 23.261], [6.289, 6.501, 21.868], [9.069, 4.277, 16.567], [4.552, 10.398, 15.098], [10.011, 5.876, 15.933], [4.531, 7.524, 14.462], [6.131, 0.91, 14.914], [9.082, 1.552, 12.827], [3.362, 2.267, 13.654], [3.373, 10.109, 16.417], [2.592, 8.426, 16.466], [4.457, 6.127, 17.644], [7.578, 3.217, 14.562], [10.189, 9.837, 17.778], [0.602, 3.251, 18.326], [6.281, 5.102, 15.919], [8.508, 9.523, 16.229], [9.246, 4.099, 12.273], [9.602, 5.609, 13.053], [3.473, 6.44, 15.822], [8.316, 5.848, 14.409], [1.05, 5.066, 18.67], [7.543, 9.794, 18.064], [5.314, 9.082, 13.63]]}, "run_times": ["melt and quench of 2 cells with the learned potential PET-MAD, 64 runs (166 atoms): 2,154 to 4,766 s each on 4 vCPUs (AMD EPYC, Intel Xeon).", "r²SCAN relaxation, 128 runs (166 atoms): 99 to 749 s each on 16 vCPUs (AMD EPYC, Intel Xeon).", "HSE06 single point, 4 runs (166 atoms): 464 to 892 s each on 16 vCPUs (AMD EPYC, Intel Xeon)."]}